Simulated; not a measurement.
{"formula": "ScTi3N4", "space_group": "Cmmm", "property": "plasma frequency and Fermi velocity", "method": {"name": "r²SCAN", "program": "The DFT code and BoltzTraP2 26.3.1", "known_error": "In our tests on 28 metals, its plasma frequencies missed the measured ones by 13% in the median and were mostly too high, most of all in the magnets Fe and FeSn, at 1.7 and 2.6 times the measured."}, "notes": ["BoltzTraP2 interpolated the bands from 8918 irreducible k-points. The sums over the Fermi surface are at 300 K, without spin–orbit coupling. The plasma frequency is Drude's, unscreened. All electrons are taken to have one mean free path λ, which isn't calculated. Correlations that make electrons heavier are left out."], "values": {"plasma_frequency_eV": 5.97, "rms_fermi_velocity_1e5_m_per_s": 5.93, "resistivity_times_mean_free_path_1e-16_ohm_m2": 8.6, "lowest_plasma_frequency_eV": 5.92, "highest_plasma_frequency_eV": 6.03, "resistivity_times_mean_free_path_along_best_axis_1e-16_ohm_m2": 8.47, "resistivity_times_mean_free_path_along_worst_axis_1e-16_ohm_m2": 8.74}, "measured": ["Measured on Ti0.75Sc0.25N (alloy, Fm-3m): plasma energy 6.7 eV (film, spectroscopic ellipsometry)."], "structure": {"cell": {"a": 6.077, "b": 8.579, "c": 3.031}, "sites": [["Sc", "2a", 0, 0, 0], ["Ti", "2b", 0.5, 0, 0], ["Ti", "4f", 0.25, 0.25, 0.5], ["N", "4h", 0.2587, 0, 0.5], ["N", "4i", 0, 0.2541, 0]], "relaxed_in": "r²SCAN", "starting_structure": "a calculated one from the Alexandria database"}, "ground_state": {"method": "r²SCAN", "program": "dft", "energy_above_hull_meV_per_atom": 11, "magnetic_order": "none"}, "notes_on_the_results": {"notes": ["The plasma frequency is 6.03 eV along b, 5.95 along c and 5.92 along a, with a root mean square of 5.97. On their own k-mesh, these sums have 0.38 states per eV and atom at the Fermi level.", "The resistivity times λ is 8.47 × 10⁻¹⁶ Ω m² along b, 8.60 along a and 8.74 along c, with a harmonic mean of 8.60."]}, "run_times": {"this_property": ["r²SCAN single point with band energies (8 atoms, 600 k-points, bands at 168 k-points): 16 s on 4 vCPUs (AMD EPYC).", "r²SCAN single point with band energies, 12 runs (8 atoms, 600 k-points): from 4 s (bands at 320 k-points) to 18 s (bands at 2,229 k-points) on 16 vCPUs (AMD EPYC), summing to 2.5 min.", "BoltzTraP2, band interpolation and Boltzmann transport, 4 runs (8 atoms, 4 bands): from 7 s (432 irreducible k-points) to 71 s (3,048 irreducible k-points) on 4 vCPUs (AMD EPYC), summing to 99 s.", "BoltzTraP2, band interpolation and Boltzmann transport (8 atoms, 4 bands, 8,918 irreducible k-points): 4.2 min on 32 vCPUs (AMD EPYC).", "Together these used 3.0 vCPU-hours."]}}